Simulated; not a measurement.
{"title": "The resistivity that dilute B adds to W", "method": "Plane-wave PAW DFT in our DFT code, at 570 eV with a Fermi–Dirac smearing of 0.1 eV. In a small cell of 64 sites, r²SCAN relaxed each defect from one or more shaken starts with no symmetry, and the lowest end was searched for lower electronic and magnetic states in each functional but LAK, which is run without spin, and only where r²SCAN finds no moment. A moment that gains under 0.01 eV is dropped. That form, and up to two within 0.2 eV of it, were then relaxed with their symmetry held in a large cell of 216 sites at the crystal's own lattice, which chose between them. The resistivity is that of a lone defect in the infinite metal, to all orders in the large cell's self-consistent potential (on 3×3×3 k-points), and is averaged over its equivalent sites and orientations. One at.% is one defect for each 100 of the crystal's atoms. PBEsol, RPBE and LAK take the same structure, scaled to their own volume of the crystal. It's the cold, dilute limit, with no phonons, clusters or Kondo effect, and with no spin–orbit coupling unless that is named.", "our tests": "In our r²SCAN tests on about ten symmetric defects in six good metals, a denser mesh or a smearing of 0.04 eV changed the resistivity by at most 2%, and a cell of half the size by at most 4% (or 5% for one very weak scatterer). On 28 impurities' places, about twice as many fresh starts of the same kinds found nothing lower by more than about 0.01 eV, but other kinds of start often did. The functionals' spread is no bound on the error. Every guest between the sites also had a separate search, which began with it in a host atom's place. That found a lower form for about one in twelve, all in compounds, and their records give that form or tell of it. About half of all the guests between the sites also had a wider search in VASP, which led to a form lower than ours for about 4% of them, so some of the rest probably have one too. Where H, B, C, N, O, F, P, S, Cl or Ar stands for a host atom, it was also searched from farther off that site. That found a lower form or pair at about one site in five, as their records say. Other guests had that search only in a few roomy hosts. About 600 of the searched sites also had a wider search in VASP, which led to a still lower form or pair at about 4% of them, so some of the rest probably have one too.", "lab check": "This method passed its lab check on elemental metals. The main method differed from the measured residual resistivities of 67 solutes and vacancies, in 12 elemental metals, by 30% on average, where our limit for passing is 35%. The 6 vacancies were off by a factor of 1.6 on average (5 too high), and the 12 solutes in cobalt by a factor of 1.6 on average (11 too low). The worst was a magnetic solute, too low by a factor of 4.9 in r²SCAN, but within a quarter in three other functionals. The main method differed from 6 less certain values, among them Ru's only two, by a factor of 2.3 on average. We found no measurement for Rh, Ir or a compound.", "host": {"formula": "W", "structure": "bcc", "space group": "Im-3m (229)", "a, b and c in r²SCAN, Å": [3.169, 3.169, 3.169]}, "defects": [{"defect": "B between the sites", "the added resistivity in the dilute limit, in µΩ·cm per at.%, as a mean over directions": {"r²SCAN": 6.35, "PBEsol": 6.25, "RPBE": 6.71, "LAK": 7.08}, "the methods' range, as % of their mean": 13, "that resistivity from the small cell, in r²SCAN": {"relaxed": 6.36, "relaxed, with spin–orbit coupling": 7.43}, "the relaxed defect, in r²SCAN": {"nearest atoms' distances from it, Å (and those of their sites in the perfect crystal)": ["2 W at 1.97 (1.58)", "4 W at 2.21 (2.24)"], "largest move of a host atom, Å": 0.39, "swelling of the crystal at a fixed number of sites, Å³, from the stress": 9.9, "Bader charge, e": -1.28}, "search": {"starts": 3, "of which ended in this form": 3}, "doubts": ["Some of these results are doubtful; see the notes after them."], "notes_on_the_results": {"doubts": ["Spin–orbit coupling, which these values lack, raises the small cell's by 17%."]}}, {"defect": "B bound to a vacancy on the W site", "the added resistivity in the dilute limit, in µΩ·cm per at.%, as a mean over directions": {"r²SCAN": 10.6, "PBEsol": 8.74, "RPBE": 10.0, "LAK": 14.7}, "the methods' range, as % of their mean": 54, "that resistivity from the small cell, in r²SCAN": {"relaxed": 10.8, "with the host's atoms left on their sites": 10.8, "relaxed, with spin–orbit coupling": 15.6}, "the relaxed defect, in r²SCAN": {"nearest atoms' distances from it, Å (and those of their sites in the perfect crystal)": ["4 W at 2.35 (2.38)", "1 W at 2.43 (2.39)"], "largest move of a host atom, Å": 0.04, "distance from the site's middle, Å": 0.78, "swelling of the crystal at a fixed number of sites, Å³, from the stress": -4.6, "Bader charge, e": -0.78}, "search": {"starts": 4, "of which ended in this form": 4}, "doubts": ["Some of these results are doubtful; see the notes after them."], "notes_on_the_results": {"doubts": ["Spin–orbit coupling, which these values lack, raises the small cell's by 44%."]}}], "where it sits": {"about": "Each place's energy over the lowest one's, in eV, with any host atom that it replaces returned to the crystal. Vibrations are left out, and this doesn't say how much dissolves.", "between the sites": {"r²SCAN": 0.0, "PBEsol": 0.0, "RPBE": 0.0}, "bound to a vacancy on the W site": {"r²SCAN": 0.64, "PBEsol": 0.46, "RPBE": 0.59}}, "series": ["The resistivity of B between the sites in conductors for wiring", "The resistivity of foreign atoms between the sites of W", "The resistivity of B in place of an atom in conductors for wiring", "The resistivity of foreign atoms on the W site of W"], "structures, in r²SCAN": {"crystal": {"primitive vectors, Å": [[-1.5845, 1.5845, 1.5845], [1.5845, -1.5845, 1.5845], [1.5845, 1.5845, -1.5845]], "atoms, Å": ["W 0 0 0"], "supercell, in primitive vectors": [[6, 0, 0], [0, 6, 0], [0, 0, 6]]}, "B between the sites": {"place in the crystal, Å": [1.584, 1.584, 0.0], "nearest atoms, from there": ["B 0 0 0", "W 0 0 -1.973", "W 0 0 1.973", "W -1.562 -1.562 0", "W 1.562 -1.562 0", "W -1.562 1.562 0", "W 1.562 1.562 0", "W 0 -3.165 1.61", "W 3.165 0 -1.61", "W -3.165 0 -1.61", "W -3.165 0 1.61", "W 0 3.165 -1.61", "W 3.165 0 1.61", "W 0 3.165 1.61", "W 0 -3.165 -1.61", "W 1.619 1.619 -3.231", "W -1.619 1.619 -3.231", "W -1.619 -1.619 3.231", "W 1.619 -1.619 3.231", "W -1.619 1.619 3.231", "W 1.619 1.619 3.231", "W 1.619 -1.619 -3.231", "W -1.619 -1.619 -3.231"]}, "B bound to a vacancy on the W site": {"place in the crystal, Å": [0.0, 0.0, 0.0], "nearest atoms, from there": ["B 0 0.779 0", "W 1.56 1.58 -1.56", "W -1.56 1.58 -1.56", "W -1.56 1.58 1.56", "W 1.56 1.58 1.56", "W -1.576 -1.586 1.576", "W 1.576 -1.586 1.576", "W 1.576 -1.586 -1.576", "W -1.576 -1.586 -1.576", "W 3.139 -0.014 0", "W -3.139 -0.014 0", "W 0 -0.014 3.139", "W 0 -0.014 -3.139", "W 0 -3.149 0", "W 0 3.211 0", "W -3.159 -0.002 3.159", "W 3.159 -0.002 3.159", "W 3.159 -0.002 -3.159", "W -3.159 -0.002 -3.159", "W 0 3.167 -3.163", "W 3.163 3.167 0", "W -3.163 3.167 0", "W 0 3.167 3.163", "W 0 -3.17 3.163", "W 0 -3.17 -3.163", "W 3.163 -3.17 0", "W -3.163 -3.17 0"]}}, "run_times": ["r²SCAN relaxation of the perfect crystal in our DFT code (1 atoms): 5 s on 8 vCPUs (AMD EPYC).", "r²SCAN relaxations from several starts, without symmetry, in our DFT code, 2 runs (64 to 65 atoms): 1,431 to 1,435 s each on 16 vCPUs (AMD EPYC, Intel Xeon).", "r²SCAN search for lower electronic states in our DFT code, 2 runs (64 to 65 atoms): 500 to 1,134 s each on 16 vCPUs (AMD EPYC).", "PBEsol stresses of the perfect crystal, for its volume, in our DFT code (1 atoms): 7 s on 8 vCPUs (AMD EPYC).", "PBEsol search for lower electronic states in our DFT code, 2 runs (64 to 65 atoms): 221 to 323 s each on 16 vCPUs (AMD EPYC).", "RPBE stresses of the perfect crystal, for its volume, in our DFT code (1 atoms): 7 s on 8 vCPUs (AMD EPYC).", "RPBE search for lower electronic states in our DFT code, 2 runs (64 to 65 atoms): 188 to 625 s each on 16 vCPUs (AMD EPYC).", "r²SCAN relaxation in our DFT code, 2 runs (216 to 217 atoms): 174 to 609 s each on 16 vCPUs (AMD EPYC).", "r²SCAN residual resistivity in our DFT code, 5 runs (64 to 217 atoms): 55 to 469 s each on 16 vCPUs (AMD EPYC).", "PBEsol residual resistivity in our DFT code (217 atoms): 347 s on 16 vCPUs (AMD EPYC).", "RPBE residual resistivity in our DFT code, 2 runs (216 to 217 atoms): 343 to 346 s each on 16 vCPUs (AMD EPYC).", "LAK stresses of the perfect crystal, for its volume, in our DFT code (1 atoms): 7 s on 8 vCPUs (AMD EPYC).", "LAK residual resistivity in our DFT code (217 atoms): 335 s on 16 vCPUs (AMD EPYC).", "r²SCAN+SOC residual resistivity in our DFT code, 2 runs (64 to 65 atoms): 293 to 391 s each on 16 vCPUs (AMD EPYC).", "r²SCAN single point on the perfect supercell in our DFT code, 2 runs (64 to 216 atoms): 17 to 71 s each on 16 vCPUs (AMD EPYC).", "PBEsol single point on the perfect supercell in our DFT code (216 atoms): 71 s on 16 vCPUs (AMD EPYC).", "RPBE single point on the perfect supercell in our DFT code (216 atoms): 62 s on 16 vCPUs (AMD EPYC).", "r²SCAN stresses of the perfect crystal, for its volume, in our DFT code (1 atoms): 6 s on 8 vCPUs (AMD EPYC).", "PBEsol residual resistivity in our DFT code, in which at least one calculation stopped for want of memory: 332 s on 16 vCPUs (AMD EPYC).", "PBEsol residual resistivity in our DFT code (216 atoms): 19 s on one H200.", "LAK residual resistivity in our DFT code, in which at least one calculation stopped for want of memory: 467 s on 16 vCPUs (AMD EPYC).", "LAK residual resistivity in our DFT code (216 atoms): 26 s on one H200."]}